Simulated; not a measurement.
{"formula": "Sb5(PO4)6", "space_group": "P1", "property": "refractive index and optical absorption", "method": {"name": "r²SCAN by independent particles, moved to HSE06's gap, without excitons, local fields, phonons or spin–orbit coupling", "program": "dft", "known_error": "We have no test on magnets, and in our tests on 54 other crystals with direct gaps over 1.2 eV, it missed the refractive index measured below the gap by 3% on average."}, "notes": ["In a magnet one shift for all transitions is crude, and those within an ion's own shell, which colour many such crystals, are missing. If p, d or f levels of Sb form a band edge, spin–orbit coupling mixes them, which can brighten a weak or forbidden transition, though not one that parity forbids, and can shrink the spread between polarisations.", "The onsets share the error of HSE06's gap. We have no test on such magnets, and in our tests on 44 magnetic insulators of 3d metals HSE06 missed the measured gap by 0.7 eV on average.", "Coordinates of k are in the reciprocal axes of the conventional cell.", "The remaining notes are on the crystal's structure and ground state.", "r²SCAN can choose the wrong magnetic order, or give one to a crystal that really has none."], "caution": "Some of these results are doubtful; see the notes after them.", "values": {"refractive_index_at_long_wavelengths": 1.77, "electronic_permittivity": 3.15, "refractive_index_at_589_nm": 1.82, "refractive_index_at_589_nm_by_polarisation": {"at 43° from c": 1.8, "at 55° from a": 1.81, "at 44° from b": 1.86}, "birefringence_at_long_wavelengths": 0.047, "birefringence_at_589_nm": 0.066, "abbe_number": null, "onset_of_direct_absorption_at_1_per_μm_eV": 2.43, "onset_above_band_gap_eV": 1.03, "onset_of_direct_absorption_at_10_per_μm_eV": 3.27, "direct_absorption_at_589_nm_per_μm": 0, "efficiency_of_an_ideal_solar_cell_0.5_μm_thick_by_direct_absorption_percent": 2.9}, "structure": {"cell": {"a": 8.507, "b": 8.818, "c": 8.67, "alpha": 103.29, "beta": 110.03, "gamma": 112.33}, "sites": [["Sb", "1a", 0, 0, 0], ["Sb", "1a", 0.0919, 0.5744, 0.0396], ["Sb", "1a", 0.4088, 0.2633, 0.6202], ["Sb", "1a", 0.6214, 0.8332, 0.4377], ["Sb", "1a", 0.766, 0.4227, 0.2605], ["P", "1a", 0.1559, 0.3938, 0.3639], ["P", "1a", 0.3154, 0.3534, 0.9738], ["P", "1a", 0.4332, 0.0523, 0.2452], ["P", "1a", 0.7142, 0.1305, 0.7838], ["P", "1a", 0.8235, 0.5779, 0.6829], ["P", "1a", 0.9674, 0.8877, 0.3501], ["O", "1a", 0.1459, 1.0639, 0.5116], ["O", "1a", 0.1268, 0.1729, 0.8962], ["O", "1a", 0.2335, 0.5348, 0.2958], ["O", "1a", 0.0664, 0.202, 0.2224], ["O", "1a", 0.2683, 0.5075, 0.9802], ["O", "1a", 0.2497, 0.9804, 0.0681], ["O", "1a", 0.3279, 0.4222, 0.5344], ["O", "1a", 0.4196, 0.1622, 0.4002], ["O", "1a", 0.4031, 0.3512, 0.8438], ["O", "1a", 0.4306, 0.8804, 0.2691], ["O", "1a", 0.4655, 0.3974, 0.1581], ["O", "1a", 0.5158, 0.1228, 0.7254], ["O", "1a", 0.6153, 0.1589, 0.2382], ["O", "1a", 0.6732, 0.4696, 0.7375], ["O", "1a", 0.7137, -0.0114, 0.8559], ["O", "1a", 0.7339, 0.4895, 0.479], ["O", "1a", 0.7419, 0.0903, 0.6132], ["O", "1a", 0.792, 0.916, 0.3314], ["O", "1a", 0.8774, 0.3157, 0.9301], ["O", "1a", 0.8617, 0.7725, 0.7402], ["O", "1a", 0.9516, 0.7307, 0.3978], ["O", "1a", 0.9709, 0.8569, 0.1702], ["O", "1a", 1.0045, 0.5695, 0.7793], ["O", "1a", 1.0078, 0.4085, 0.4188]], "relaxed_in": "r²SCAN", "starting_structure": "a calculated one from the Materials Project"}, "ground_state": {"method": "r²SCAN", "program": "dft", "energy_above_hull_meV_per_atom": 65, "magnetic_order": "ferromagnetic", "kind_of_order_is_decided_in_this_method": false}, "notes_on_the_results": {"notes": ["Every transition is moved up by 0.76 eV, which makes the least direct gap 2.34 eV, as in HSE06. The band gap in HSE06 is 1.41 eV, and without a phonon or the flip of a spin nothing is absorbed between the two.", "The transition across r²SCAN's least direct gap, at a point near k = (0.19, −0.19, 0.1), is weak: its Kane energy 2|p|²/m is 0.03 eV, as a mean over polarisations. No transition at that point up to 3.0 eV higher has a mean Kane energy of 1 eV.", "Some polarisation reaches 1 per μm at 2.35 eV, but from 2.54 to 2.84 eV none does, and only at 3.30 eV do they all. The first polarisation lies at 25° from c and the last at 50° from b, 77° apart. In between, the strongest absorption falls back to 0.00 per μm, at 2.70 eV.", "Up to 9 eV, the mean ε₂, smoothed by 0.1 eV, has 5 peaks, of which the lowest in energy and the most prominent are 0.54 at 3.3 eV, 0.63 at 4.7 eV, 1.8 at 5.7 eV and 3.1 at 6.9 eV.", "The mean index rises by 0.0043 from 656 to 486 nm, for an Abbe number of 189.9, which doesn't count, since the crystal absorbs at or near those wavelengths.", "Sunlight (AM1.5G) offers 32.7 mA/cm² above the band gap of 1.41 eV, of which a film 500 nm thick on a mirror, with no reflection at its front, absorbs 3.0 by direct transitions. With only the radiative loss of a perfect absorber with that gap, a film's efficiency would be 2.9%.", "A weaker band lies below the main absorption, and the onset at 1 per μm may be either's.", "The remaining notes are on the crystal's structure and ground state.", "The crystal's relaxation moved far from the starting structure.", "The magnetic order is undecided, since the lowest states are too close to rank with confidence. The spins lie 8.5 Å or more apart and hardly couple, so they would be paramagnetic at all but the lowest temperatures.", "The gap depends on the order: in r²SCAN and on the same k-points, another state, with opposed spins and no net moment, has a gap that is 0.05 eV wider.", "Where a spin is spread over several atoms, as here, the gap in r²SCAN was typically about half of HSE06's in our tests.", "By the formula's charges, its Sb has a partly filled s shell, so in the real crystal those ions may split into two valences, and have no moments. In our tests the lowest forms of BaBiO₃, SrBiO₃ and BiO₂ had two Bi sites and no moments."]}, "run_times": {"this_property": ["HSE06 single point with band energies (35 atoms, 3×3×3 k-mesh, bands at 10 k-points, spin-polarised): 2.0 min on 32 vCPUs (AMD EPYC).", "r²SCAN single point with independent-particle optics (35 atoms, 96 k-points, 24-point k-mesh for the optics, 233 bands, k·p interpolation between the k-points, spin-polarised): 2.9 min on 16 vCPUs (AMD EPYC).", "r²SCAN single point with independent-particle optics (35 atoms, 96 k-points, 1 k-point for the optics, 51 empty bands, spin-polarised): 3.8 min on 16 vCPUs (AMD EPYC).", "Together these used 2.9 vCPU-hours."]}}